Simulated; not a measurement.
{"formula": "La6ScTe8", "space_group": "R-3", "property": "Bader charges", "method": {"name": "r²SCAN+rVV10, with Bader's analysis of the density", "program": "our DFT code", "known_error": "In our tests on over 100 crystals, our DFT code's and VASP's mean charges of an element differed by 0.01 e in the median, and by about 0.3 e at most, in perchlorates, where our DFT code's match a calculation with all the electrons."}, "notes": ["Sites are numbered by element in the order of the structure's list, and are given only where an element's atoms differ by 0.05 e or more.", "A Bader charge is not an oxidation state: in a salt it's usually smaller, and in an alloy it also counts how the atoms share the space.", "Our own script averages the atoms' charges, and gives any maximum of the density on a bond between two like atoms of a non-metal or metalloid to those atoms.", "Electrons between the atoms, as in an electride, count as an atom's unless the density has a maximum there.", "The values leave out spin–orbit coupling.", "The remaining notes are on the crystal's structure and ground state.", "r²SCAN+rVV10 can give a metal moments that are too large, or that the real one lacks, and can choose the wrong order."], "values": {"mean_charges_e": {"La": 1.51, "Sc": 1.47, "Te": -1.32}, "charges_of_unlike_sites_e": {"Te1": -1.28, "Te2": -1.33}, "mean_basin_volumes_Å3": {"La": 25.1, "Sc": 13.1, "Te": 41.6}}, "structure": {"cell": {"a": 9.449, "c": 19.276}, "sites": [["La", "18f", -0.0018, 0.385, 0.9196], ["Sc", "3a", 0, 0, 0], ["Te", "6c", 0, 0, 0.3285], ["Te", "18f", 0.0041, 0.2634, 0.0876]], "relaxed_in": "r²SCAN+rVV10", "starting_structure": "a calculated one from the Alexandria database"}, "ground_state": {"method": "r²SCAN+rVV10", "program": "our DFT code", "energy_above_hull_meV_per_atom": 86, "magnetic_order": "antiferromagnetic"}, "run_times": {"this_property": ["Our DFT code, r²SCAN+rVV10 single point with Bader charges (30 atoms, 108 k-points, spin-polarised): 2.0 min on 16 vCPUs (AMD EPYC)."]}}